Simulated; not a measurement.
{"formula": "Ca3Mg3In2Ga", "space_group": "P-62m", "property": "surface energy and work function", "of": {"face": "(1 1 -2 1)", "terminations": ["half a plane of Ga, with half a plane of Mg at 0.08 Å and 2 In at 1.46 Å beneath it as cut", "half a plane of Mg, with half a plane of Ga at 0.08 Å and Ca at 0.63 Å beneath it as cut"]}, "method": {"name": "r²SCAN on a slab", "program": "dft", "known_error": "In our r²SCAN tests, work functions were 0.2 eV too low on average and up to 0.7 (37 faces of 16 crystals), and five elements' mean surface energies within 21% of measurement; compounds' are untested."}, "notes": ["The surface stress is rough: in our test on one face of a metal, it went from 0.8 to 1.9 N/m with the mesh and the thickness.", "The cut isn't flat, but goes round some atoms.", "The cut breaks 12.4 Ca–Mg (3.54 to 3.58 Å), 7.4 Ca–In (3.24 Å), 3.7 Mg–Ga (2.86 Å), 3.7 Mg–In (3.11 Å), 1.9 Ca–Ga (3.22 Å) and 1.2 Mg–Mg (3.26 Å) bonds per nm², for the two new faces together.", "The slab's two sides differ, so its energy and stress are their means, and any pair of numbers is in the order of the terminations.", "The slab is bare and stoichiometric. A learned potential (PET-OMat) chose its cut and starting positions, from which r²SCAN relaxed it, with its middle held. A reconstruction may have been missed, and no other thickness was tried."], "values": {"mean_surface_energy_J_per_m2": 0.86, "work_function_eV": [3.7, 3.46], "mean_tensile_surface_stress_averaged_over_directions_N_per_m": 0.2, "outer_atoms_move_out_from_slab_middle_A": [{"Ga": -0.26}, {"Mg": -0.19}]}, "structure": {"cell": {"a": 7.953, "c": 4.324}, "sites": [["Ca", "3f", 0.4052, 0, 0], ["Mg", "3g", 0.7637, 0, 0.5], ["In", "2d", "1/3", "2/3", 0.5], ["Ga", "1a", 0, 0, 0]], "relaxed_in": "r²SCAN", "starting_structure": "a calculated one from the Open Quantum Materials Database", "slab": {"atoms": 72, "thickness_A": 11.7, "surface_cell": {"a": 9.05, "b": 18.1, "gamma": 80.9}}}, "ground_state": {"method": "r²SCAN", "program": "dft", "energy_above_hull_meV_per_atom": 0, "magnetic_order": "none"}, "notes_on_the_results": {"notes": ["Another cut of this face gives 0.78 J/m², as the mean of its two sides."]}, "run_times": {"this_property": ["The learned potential PET-OMat, first guess at the structure, which DFT may not use (9 atoms): 9 s on 4 vCPUs (AMD EPYC).", "The learned potential PET-OMat, screening and relaxations of candidate slabs, 3 runs (at most 112 atoms): from 24 s (1 face) to 2.8 min (10 faces) on 16 vCPUs, summing to 3.7 min.", "r²SCAN relaxation in a fixed cell, 4 runs (cell with vacuum): from 14 s (18 atoms, 45 k-points, 4 steps) to 1.8 min (72 atoms, 8 k-points, 6 steps) on 16 vCPUs (AMD EPYC), summing to 2.8 min.", "r²SCAN single point, 5 runs: from 13 s (27 atoms, 49 k-points, cell with vacuum) to 94 s (72 atoms, 18 k-points, cell with vacuum) on 16 vCPUs, summing to 4.5 min.", "r²SCAN single point, 3 runs (9 atoms): from 38 s (735 k-points) to 2.3 min (910 k-points) on 4 vCPUs (Intel Xeon), summing to 5.1 min.", "Together these used 3.3 vCPU-hours.", "These runs were for 4 cuts of its faces together."]}}